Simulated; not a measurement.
{"formula": "Ni2IrSn", "space_group": "P4/mmm", "property": "Mössbauer parameters", "of": {"nucleus": "119Sn"}, "method": {"name": "r²SCAN", "program": "dft", "known_error": "In our tests its isomer shifts missed 27 measured ones by 0.12 mm/s on average, and its splittings were typically a quarter off, and too large for tin(II)."}, "notes": ["The parameters are for atoms at rest. Velocities are for the γ ray of 23.87 keV. The splitting has the sign of eQVzz, for the excited level's tabulated quadrupole moment Q of −132 mb (Stone, IAEA, INDC(NDS)-0833, 2021).", "The hyperfine field rests on the calculated magnetic order, leaves out its orbital and dipolar parts, and isn't given as a value. At Sb in Pd₂MnSb it was 15% too large (Phys. Rev. C 13, OSTI 7362589).", "The isomer shift is against CaSnO₃ or SnO₂, from the density at the nucleus by a straight line that is fitted to the measured shifts of 27 sites. How well it ranks similar crystals hasn't been tested.", "Spin–orbit coupling is left out, which can move the gradients at and beside Ir and Sn. In our tests it moved some heavy elements' by next to nothing, and Bi's in Bi₂Se₃ by over half.", "The gradients are those of the magnetic state, whose order, uneven filling of the orbitals or slight distortion can give a site a gradient or an asymmetry that the structure's symmetry forbids.", "The remaining notes are on the crystal's structure and ground state.", "r²SCAN can give a metal moments that are too large, or that the real one lacks, and can choose the wrong order."], "structure": {"cell": {"a": 3.8, "c": 3.796}, "sites": [["Ni", "2e", 0, 0.5, 0.5], ["Ir", "1a", 0, 0, 0], ["Sn", "1c", 0.5, 0.5, 0]], "relaxed_in": "r²SCAN", "starting_structure": "a calculated one from the Alexandria database"}, "values": {"sites": {"Sn": {"isomer_shift_mm_per_s": 1.29, "quadrupole_splitting_mm_per_s": -0.59, "Vzz_1e21_V_per_m2": 7.18, "asymmetry": 0, "Vzz_axis": "along c", "contact_hyperfine_field_T": null}}}, "ground_state": {"method": "r²SCAN", "program": "dft", "energy_above_hull_meV_per_atom": 49, "magnetic_order": "ferromagnetic"}, "notes_on_the_results": {"notes": ["At Sn the calculation gives a contact hyperfine field of +1.8 T, counted as positive along the crystal's net spin moment.", "By Löwdin's projections, Sn's valence shell holds 1.41 s and 2.92 p electrons, of which the p orbital along the axis of Vzz holds 0.98 electrons, and the two across it 0.97 each on average. These counts move charge from anions to cations, so they compare only between sites with like neighbours, and to about 0.03 electron. In our tests an imbalance of under 0.2 electron followed the gradient poorly. In a few test crystals an s electron was worth about +3.6 mm/s of shift, and a p electron −0.4."]}, "run_times": {"this_property": ["r²SCAN single point with electric field gradients, 2 runs (4 atoms, spin-polarised): 30 s (6,750 k-points) and 75 s (17,640 k-points) on 16 vCPUs (AMD EPYC).", "r²SCAN single point (4 atoms, 3,888 k-points, spin-polarised): 2.3 min on 4 vCPUs (Intel Xeon).", "Together these used 37 vCPU-minutes."]}}